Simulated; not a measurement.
{"formula": "OsAl", "space_group": "Pm-3m", "property": "surface energy and work function", "of": {"face": "(1 1 0)", "termination": "OsAl, with OsAl at 2.12 Å beneath it as cut"}, "method": {"name": "r²SCAN on a slab", "program": "dft", "known_error": "In our r²SCAN tests, work functions were 0.2 eV too low on average and up to 0.7 (37 faces of 16 crystals), and five elements' mean surface energies within 21% of measurement; compounds' are untested."}, "notes": ["The surface stress is rough: in our test on one face of a metal, it went from 0.8 to 1.9 N/m with the mesh and the thickness.", "The cut breaks 31.5 Os–Al (2.60 Å), 15.7 Al–Al (3.00 Å) and 15.7 Os–Os (3.00 Å) bonds per nm², for the two new faces together.", "The slab is bare and stoichiometric. A learned potential (PET-OMat) chose its cut and starting positions, from which r²SCAN relaxed it. A reconstruction may have been missed, and no other thickness was tried.", "The values leave out spin–orbit coupling."], "structure": {"cell": {"a": 2.997}, "sites": [["Os", "1a", 0, 0, 0], ["Al", "1b", 0.5, 0.5, 0.5]], "relaxed_in": "r²SCAN", "starting_structure": "a calculated one from the Materials Project", "slab": {"atoms": 14, "thickness_A": 14.8, "surface_cell": {"a": 3.0, "b": 4.24, "gamma": 90.0}}}, "values": {"surface_energy_J_per_m2": 2.65, "work_function_eV": 4.9, "tensile_surface_stress_averaged_over_directions_N_per_m": 4.1, "outer_atoms_move_out_from_slab_middle_A": {"Os": -0.04, "Al": 0.02}}, "ground_state": {"method": "r²SCAN", "program": "dft", "energy_above_hull_meV_per_atom": 30, "magnetic_order": "none"}, "run_times": {"this_property": ["The learned potential PET-OMat, first guess at the structure, which DFT may not use (2 atoms): 7 s on 4 vCPUs (Intel Xeon).", "The learned potential PET-OMat, screening and relaxations of candidate slabs, 3 runs (at most 112 atoms): from 27 s (1 face) to 47 s (7 faces) on 16 vCPUs, summing to 1.7 min.", "r²SCAN relaxation in a fixed cell (14 atoms, 117 k-points, cell with vacuum, 5 steps): 13 s on 16 vCPUs (AMD EPYC).", "r²SCAN single point, 4 runs: from 8 s (4 atoms, 3,718 k-points) to 78 s (14 atoms, 247 k-points, cell with vacuum) on 4 vCPUs, summing to 2.7 min.", "r²SCAN relaxation in a fixed cell, 3 runs (cell with vacuum): from 17 s (20 atoms, 91 k-points, 6 steps) to 24 s (20 atoms, 81 k-points, 5 steps) on 16 vCPUs (AMD EPYC), summing to 62 s.", "r²SCAN single point, 3 runs (cell with vacuum): from 19 s (20 atoms, 190 k-points) to 39 s (36 atoms, 104 k-points) on 16 vCPUs (AMD EPYC), summing to 79 s.", "r²SCAN single point (4 atoms, 4,180 k-points): 16 s on 4 vCPUs (AMD EPYC).", "Together these used 81 vCPU-minutes.", "These runs were for 4 cuts of its faces together."]}}